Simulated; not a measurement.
{"formula": "Sc2Ni2Zn", "space_group": "C2/c", "property": "relaxed structure and formation energy", "method": {"name": "r²SCAN", "program": "dft", "known_error": "On alloys and other crystals with few anions or none in our tests, it missed measured formation enthalpies by 0.05 eV per atom and volumes by 1.5% on average. Its competing phases and elements may have used any of our builds. Put on one zero, their energies agreed within 0.13 meV per atom in nine of ten, but about one magnetic run in fifty ended in another state."}, "notes": ["A learned potential took the relaxation's first steps, and DFT finished it. No distortion of lower symmetry was looked for, except any that an order of spins or orbitals brings, so the crystal may be unstable against one.", "The hull is built from a list of measured and predicted phases of these elements, in the same method. Most of those were relaxed by a learned potential and then loosely by DFT, which in a few left the potential's cell as it was.", "In our tests the cohesive energies of 22 transition metals missed by 0.4 eV per atom on average, and a compound carries its elements' errors in proportion.", "The states at the Fermi level are averaged over about 0.1 eV.", "The formation energy is relative to hcp Sc (ferromagnetic in r²SCAN, unlike the real metal; the moments lower that metal by about 40 meV per Sc atom), ferromagnetic fcc Ni and hcp Zn."], "structure": {"cell": {"a": 8.894, "b": 4.987, "c": 7.365, "beta": 106.04}, "sites": [["Sc", "8f", 0.1475, 0.1573, 0.1472], ["Ni", "8f", 0.1362, 0.3581, 0.5037], ["Zn", "4e", 0, 0.6683, 0.25]], "relaxed_in": "r²SCAN", "before_relaxation": {"source": "a calculated one from the Alexandria database", "space_group": "C2/c", "cell": {"a": 8.98, "b": 5.038, "c": 7.408, "beta": 106.29}, "sites": [["Sc", "8f", 0.1478, 0.1566, 0.1475], ["Ni", "8f", 0.1364, 0.359, 0.5037], ["Zn", "4e", 0, 0.6739, 0.25]]}}, "values": {"formation_energy_eV_per_atom": -0.469, "energy_above_hull_meV_per_atom": 23, "cohesive_energy_eV_per_atom": 4.24, "band_gap_eV": 0.0, "states_at_fermi_level_per_eV_per_atom": 0.64, "unenhanced_sommerfeld_coefficient_mJ_per_K2_per_mol_of_atoms": 1.5, "density_g_per_cm3": 5.77, "volume_Å3_per_atom": 15.7, "magnetic_order": "none", "dimensions_of_bonding": 3, "is_polar": false, "nearest_neighbours_Å": {"Ni–Ni": 2.31, "Ni–Zn": 2.45, "Sc–Ni": 2.63}, "neighbours": {"Sc": "6 Ni at 2.63 to 2.89 Å, 4 Zn at 2.96 to 3.06 Å and 5 Sc at 3.21 to 3.37 Å", "Ni": "2 Ni at 2.31 and 2.79 Å, 2 Zn at 2.45 and 2.47 Å and 6 Sc at 2.63 to 2.89 Å", "Zn": "4 Ni (2 at 2.45 and 2 at 2.47 Å) and 8 Sc at 2.96 to 3.06 Å"}, "lowest_mixture_of_other_formulas": [{"formula": "ScNiZn", "space_group": "Cmcm", "share_of_atoms": 0.6, "formation_energy_eV_per_atom": -0.48, "structure_is_by_analogy": true}, {"formula": "ScNi", "space_group": "Pm-3m", "share_of_atoms": 0.4, "formation_energy_eV_per_atom": -0.466, "structure_is_from": "the Materials Project"}], "energy_above_that_mixture_meV_per_atom": 5}, "notes_on_the_results": {"notes": ["The crystal lies 23 meV per atom above another structure of this formula, one from OQMD in space group Immm. That structure has a formation energy of −0.493 eV per atom and 15.6 Å³ per atom, and is listed with 5 atoms in its primitive cell. On its own mesh of k-points, that structure's gap is zero in r²SCAN.", "No lower state came from starting with parallel or opposed spins."]}, "run_times": {"relaxation_and_ground_state": ["The learned potential PET-OMat, first guess at the structure, which DFT may not use (10 atoms): 9 s on 4 vCPUs (AMD EPYC).", "r²SCAN single point, 2 runs (10 atoms): 15 s (72 k-points, spin-polarised) and 16 s (200 k-points, light settings) on 4 vCPUs (Intel Xeon).", "r²SCAN single point, 9 runs: from 9 s (10 atoms, 200 k-points, spin-polarised, light settings) to 31 s (10 atoms, 576 k-points) on 16 vCPUs, summing to 2.4 min.", "r²SCAN relaxation (10 atoms, 240 k-points, 5 steps): 12 s on 16 vCPUs (AMD EPYC).", "r²SCAN single point with band energies (10 atoms, 300 k-points, bands at 399 k-points): 17 s on 16 vCPUs (AMD EPYC).", "Together these used 48 vCPU-minutes."]}}